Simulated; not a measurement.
{"material": "amorphous Hf₃₀Zr₂₅Ti₂₃Al₂₂ oxide", "family": "amorphous high-κ oxides", "design": {"base": "Zr", "second": "Al", "second_percent": 22, "third": "Ti", "third_percent": 23, "fourth": "Hf", "fourth_percent": 30, "nitrogen": 0}, "nominal_atomic_percent": {"Al": 7.61, "Hf": 10.38, "O": 65.4, "Ti": 7.96, "Zr": 8.65}, "method": "One cell of this glass, which learned potentials quenched from the melt and DFT then relaxed. One cell's values scatter about the glass's. Springs kept the hot anions from pairing. So fast a quench leaves more disorder than a real glass has, and the composition may really crystallise or unmix. VASP then calculated the cells in r²SCAN+rVV10 at one k-point, without spin. A learned potential proposes how the ions follow a strain or a field, and directions in which it slides are pinned. That can leave one cell's modulus a fifth too high. The moduli are Voigt's averages, an upper bound. Neighbours are counted within 1.32 times the cation's usual distance to its three nearest anions, and their means are over the cations. The mean bond length averages each kind of bond's median. The formation energy is from the elements' crystals and molecules, with no correction. The electrons' responses are plain r²SCAN's. The spectrum is of independent electrons on a finer mesh, with the empty bands raised by HSE06's shift. Tauc's line is fitted where α is 30,000 to 200,000 per cm, and no gap is given where it ends well below the cells' lowest transitions. The index is at 633 nm, from ε∞ in a finite field, with that spectrum's dispersion.", "check_against_measurements": {"summary": "Against measurements on dense films and bulk glasses of oxides and oxynitrides, this method's mean error, and its root-mean-square error in a change, were: density 1% low and 5% (45 cases); Young's modulus 18% low and 21% (29 cases); index 1% high and 3% (34 cases); dielectric constant κ 3% low and 37% (76 cases); Tauc gap 13% low and 23% (31 cases, and 1 with no value). Over amorphous materials of all sorts, they were 1% high and 2% for 50 bond lengths, and 1% high and 13% for 53 coordination numbers. No formation energy or thermal conductivity was compared.", "properties": {"density": {"bar": "met", "least_change_taken_as_resolved": "12%"}, "Young's modulus": {"bar": "missed, with an error in a change of 21% (23% among films), against a bar of 11% and 64% for predicting no change", "least_change_taken_as_resolved": "26%"}, "refractive index": {"bar": "missed, with an error in a change of 4.1% among films, against a bar of 3.5% and 19% for predicting no change", "least_change_taken_as_resolved": "7%"}, "dielectric constant κ": {"bar": "missed, with an error in a change of 37% (45% among films), against a bar of 15% and 90% for predicting no change", "least_change_taken_as_resolved": "57%"}, "Tauc gap": {"bar": "missed, with an error in a change of 23%, against a bar of 9% and 39% for predicting no change", "least_change_taken_as_resolved": "26%"}, "mean bond length": {"bar": "missed, with an error in a change of 2.7% among films, against a bar of 2% and 22% for predicting no change", "least_change_taken_as_resolved": "4%"}, "mean coordination number": {"bar": "missed, with an error in a change of 13% (15% among films), against a bar of 10% and 69% for predicting no change", "least_change_taken_as_resolved": "17%"}}}, "atoms_in_the_cell": {"Al": 8, "Hf": 10, "O": 66, "Ti": 8, "Zr": 9}, "density_g_per_cm3": 6.059, "youngs_modulus_gpa": 151.967, "mean_coordination": 5.857, "mean_bond_length_angstrom": 2.028, "formation_energy_ev_per_atom": -3.508, "static_dielectric_constant": 18.134, "refractive_index": 2.12, "tauc_gap_ev": 4.53, "bulk_modulus_gpa": 129.035, "shear_modulus_gpa": 58.283, "electronic_dielectric_constant": 4.337, "hse06_gap_between_levels_at_gamma_ev": 4.52, "failures": [], "structure_from_the_learned_potential": {"cubic_cell_side_angstrom": 10.553, "positions_angstrom": {"Al": [[2.462, 3.215, 1.708], [7.95, 10.085, 0.477], [2.397, 5.303, 6.31], [2.87, 9.561, 8.692], [0.533, 2.788, 7.203], [1.895, 1.77, 10.064], [7.594, 1.66, 8.822], [4.843, 8.078, 6.711]], "Hf": [[8.433, 4.513, 7.171], [5.286, 4.728, 6.577], [9.49, 8.853, 3.368], [6.268, 3.279, 1.844], [5.026, 0.833, 6.626], [10.008, 3.457, 10.394], [3.856, 4.443, 9.781], [2.067, 10.043, 1.579], [7.496, 6.497, 4.858], [0.158, 7.573, 6.652]], "O": [[6.489, 9.12, 0.771], [8.333, 8.327, 5.034], [7.773, 6.704, 0.348], [5.333, 1.384, 1.774], [0.468, 1.001, 6.649], [9.085, 6.29, 6.409], [1.701, 8.269, 0.651], [1.664, 10.533, 9.891], [0.453, 10.337, 2.67], [10.484, 7.233, 2.402], [6.869, 8.203, 8.834], [7.538, 2.137, 2.916], [1.777, 3.588, 6.094], [1.632, 6.401, 7.5], [3.614, 4.903, 7.785], [6.162, 9.702, 3.444], [4.096, 9.858, 10.242], [10.467, 5.607, 0.385], [7.117, 4.583, 5.609], [7.262, 1.019, 10.436], [2.406, 5.916, 10.228], [9.805, 3.503, 6.142], [8.532, 3.138, 8.901], [1.34, 9.07, 7.826], [8.552, 0.658, 7.797], [3.53, 2.354, 9.57], [8.082, 4.097, 0.665], [2.03, 3.703, 3.32], [2.552, 1.462, 1.329], [2.21, 1.095, 4.56], [6.885, 1.106, 5.397], [9.243, 0.035, 4.542], [3.484, 0.196, 7.562], [0.191, 4.366, 8.467], [10.543, 2.121, 4.142], [5.646, 7.023, 3.944], [6.577, 5.162, 2.449], [9.15, 9.358, 9.962], [3.778, 5.094, 5.09], [6.466, 4.169, 8.077], [4.53, 1.001, 4.544], [0.543, 1.994, 8.859], [5.912, 6.689, 6.475], [9.945, 1.642, 0.648], [2.591, 6.472, 2.785], [9.049, 5.447, 3.953], [9.978, 3.812, 2.296], [5.913, 9.484, 6.468], [4.876, 7.273, 1.498], [3.423, 7.886, 5.594], [4.924, 3.466, 3.462], [5.931, 1.325, 8.373], [1.52, 3.432, 0.228], [2.861, 9.094, 3.108], [9.48, 9.093, 7.164], [5.359, 5.852, 9.826], [8.23, 5.758, 8.761], [10.231, 7.246, 8.77], [3.844, 4.302, 1.341], [5.746, 3.357, 10.399], [8.574, 10.148, 2.089], [4.57, 2.815, 6.334], [1.179, 6.104, 5.099], [4.071, 8.173, 8.345], [0.674, 8.778, 4.885], [7.926, 7.484, 2.795]], "Ti": [[0.644, 0.455, 4.934], [8.434, 7.581, 9.448], [0.869, 5.917, 9.109], [1.409, 6.698, 1.327], [6.187, 8.168, 2.467], [2.278, 7.809, 4.26], [6.983, 4.876, 9.789], [6.086, 0.911, 3.669]], "Zr": [[8.83, 5.676, 1.919], [9.454, 1.504, 2.582], [5.262, 7.976, 10.059], [5.06, 1.127, 10.319], [3.361, 2.766, 4.696], [4.512, 5.558, 3.035], [10.469, 10.374, 8.486], [7.946, 10.057, 6.138], [0.144, 4.183, 4.299]]}}, "structure_relaxed_by_dft": {"cubic_cell_side_angstrom": 10.53, "positions_angstrom": {"Al": [[2.451, 3.224, 1.696], [7.915, 10.071, 0.486], [2.398, 5.302, 6.292], [2.847, 9.528, 8.675], [0.536, 2.79, 7.19], [1.881, 1.768, 10.037], [7.562, 1.657, 8.805], [4.841, 8.056, 6.713]], "Hf": [[8.418, 4.494, 7.161], [5.279, 4.708, 6.546], [9.481, 8.831, 3.35], [6.287, 3.259, 1.836], [5.004, 0.822, 6.609], [9.982, 3.453, 10.369], [3.836, 4.433, 9.753], [2.088, 10.021, 1.553], [7.49, 6.48, 4.859], [0.15, 7.565, 6.628]], "O": [[6.456, 9.111, 0.779], [8.361, 8.304, 5.025], [7.736, 6.714, 0.354], [5.325, 1.384, 1.775], [0.456, 1.008, 6.636], [9.056, 6.274, 6.413], [1.694, 8.246, 0.645], [1.643, 10.509, 9.879], [0.468, 10.305, 2.652], [10.452, 7.212, 2.388], [6.838, 8.174, 8.807], [7.543, 2.12, 2.917], [1.778, 3.586, 6.084], [1.622, 6.388, 7.478], [3.607, 4.902, 7.761], [6.187, 9.671, 3.473], [4.053, 9.825, 10.251], [10.429, 5.596, 0.372], [7.104, 4.568, 5.586], [7.237, 1.034, 10.426], [2.397, 5.903, 10.2], [9.782, 3.485, 6.124], [8.51, 3.125, 8.879], [1.321, 9.049, 7.807], [8.52, 0.655, 7.784], [3.513, 2.352, 9.54], [8.064, 4.078, 0.66], [2.035, 3.711, 3.308], [2.541, 1.472, 1.322], [2.217, 1.087, 4.557], [6.869, 1.119, 5.396], [9.238, 0.049, 4.522], [3.464, 0.193, 7.557], [0.178, 4.353, 8.431], [0.024, 2.114, 4.125], [5.633, 7.002, 3.937], [6.581, 5.157, 2.427], [9.112, 9.341, 9.945], [3.773, 5.088, 5.072], [6.452, 4.164, 8.058], [4.524, 0.991, 4.532], [0.541, 1.993, 8.837], [5.913, 6.674, 6.463], [9.936, 1.629, 0.632], [2.578, 6.457, 2.775], [9.031, 5.427, 3.949], [9.97, 3.805, 2.277], [5.903, 9.463, 6.455], [4.858, 7.247, 1.501], [3.42, 7.871, 5.596], [4.924, 3.462, 3.441], [5.899, 1.33, 8.36], [1.517, 3.439, 0.212], [2.888, 9.066, 3.087], [9.441, 9.067, 7.166], [5.343, 5.839, 9.805], [8.234, 5.723, 8.771], [10.21, 7.243, 8.749], [3.829, 4.307, 1.327], [5.726, 3.351, 10.381], [8.557, 10.125, 2.088], [4.561, 2.805, 6.319], [1.17, 6.091, 5.083], [4.051, 8.149, 8.335], [0.681, 8.763, 4.866], [7.905, 7.469, 2.798]], "Ti": [[0.654, 0.443, 4.937], [8.41, 7.558, 9.417], [0.857, 5.911, 9.081], [1.402, 6.671, 1.319], [6.169, 8.147, 2.481], [2.29, 7.803, 4.247], [6.952, 4.86, 9.771], [6.083, 0.907, 3.666]], "Zr": [[8.8, 5.667, 1.914], [9.458, 1.491, 2.576], [5.24, 7.951, 10.055], [5.033, 1.126, 10.294], [3.357, 2.764, 4.677], [4.5, 5.543, 3.014], [10.424, 10.358, 8.482], [7.939, 10.037, 6.111], [0.147, 4.175, 4.294]]}}, "run_times": ["melt and quench on the learned potential PET-MAD-S 1.6 (with VASP's single points, to correct its pressure), 6 runs (98 to 101 atoms): 4,813 to 8,965 s each on 4 vCPUs (AMD EPYC).", "r²SCAN+rVV10 relaxation in VASP, 6 runs (98 to 101 atoms): 268 to 5,506 s each on 16 vCPUs (AMD EPYC, Intel Xeon).", "r²SCAN response to a field in VASP, 3 runs (101 atoms): 1,246 to 2,252 s each on 16 vCPUs (AMD EPYC).", "r²SCAN+rVV10 force constants in VASP, 3 runs (101 atoms): 661 to 1,048 s each on 16 vCPUs (AMD EPYC, Intel Xeon).", "r²SCAN+rVV10 elastic constants in VASP, 5 runs (98 to 101 atoms): 967 to 1,787 s each on 16 vCPUs (AMD EPYC, Intel Xeon).", "HSE06 levels in VASP, 3 runs (101 atoms): 186 to 379 s each on 16 vCPUs (AMD EPYC, Intel Xeon).", "r²SCAN optical spectrum in VASP, 3 runs (101 atoms): 613 to 1,047 s each on 16 vCPUs (AMD EPYC)."]}